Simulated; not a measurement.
{"formula": "SrF2", "space_group": "Fm-3m", "property": "permittivity and refractive index", "units": {}, "notes": ["The starting structure is a measured one from the Crystallography Open Database, with 3 atoms in the primitive cell.", "A method without structure_from relaxed the crystal itself. Its time sums all of its runs on this crystal, with any search of magnetic orders. A method with structure_from starts from that ground state, whose runs its time leaves out, and so does one with relaxed_again_from, which then relaxes the crystal by its own method. Runs on elements and free atoms, which many crystals share, are mostly left out too. Machines differ, so like runs' times can differ severalfold. K-points are counted before symmetry."], "calculated": {"the local density approximation": [{"method": "LDA", "program": "our DFT code", "structure_from": "LDA", "calculation": "the dielectric response", "qualified_as": {"refractive index": "of the electrons alone, at long wavelengths", "birefringence": "of the electrons alone, at long wavelengths; in size"}, "values": {"static permittivity": 6.67, "electronic permittivity": 2.33, "refractive index": 1.53, "birefringence": 0.0}, "vCPU_hours": 0.0056, "longest_run": "Our DFT code, LDA DFPT Γ-point phonons, permittivity and Born charges with their ground state (3 atoms, 6×6×6 k-mesh): 5 s on 4 vCPUs (Intel Xeon)"}], "GGAs": [{"method": "BLYP", "program": "our DFT code", "structure_from": "BLYP", "calculation": "the dielectric response", "qualified_as": {"refractive index": "of the electrons alone, at long wavelengths", "birefringence": "of the electrons alone, at long wavelengths; in size"}, "values": {"static permittivity": 7.79, "electronic permittivity": 2.18, "refractive index": 1.48, "birefringence": 0.0}, "vCPU_hours": 0.01, "longest_run": "Our DFT code, BLYP DFPT Γ-point phonons, permittivity and Born charges with their ground state (3 atoms, 6×6×6 k-mesh): 9 s on 4 vCPUs (Intel Xeon)"}, {"method": "PBE", "program": "our DFT code", "structure_from": "PBE", "calculation": "the dielectric response", "qualified_as": {"refractive index": "of the electrons alone, at long wavelengths", "birefringence": "of the electrons alone, at long wavelengths; in size"}, "values": {"static permittivity": 7.84, "electronic permittivity": 2.22, "refractive index": 1.49, "birefringence": 0.0}, "vCPU_hours": 0.012, "longest_run": "Our DFT code, PBE DFPT Γ-point phonons, permittivity and Born charges with their ground state (3 atoms, 6×6×6 k-mesh): 11 s on 4 vCPUs (Intel Xeon)"}, {"method": "PBEsol", "program": "our DFT code", "structure_from": "PBEsol", "calculation": "the dielectric response", "qualified_as": {"refractive index": "of the electrons alone, at long wavelengths", "birefringence": "of the electrons alone, at long wavelengths; in size"}, "values": {"static permittivity": 7.33, "electronic permittivity": 2.29, "refractive index": 1.51, "birefringence": 0.0}, "vCPU_hours": 0.0067, "longest_run": "Our DFT code, PBEsol DFPT Γ-point phonons, permittivity and Born charges with their ground state (3 atoms, 6×6×6 k-mesh): 6 s on 4 vCPUs (Intel Xeon)"}, {"method": "PBEsol", "program": "our DFT code", "structure_from": "r²SCAN", "calculation": "the electrons' response", "qualified_as": {"electronic permittivity": "on the structure from r²SCAN", "refractive index": "on the structure from r²SCAN, of the electrons alone, at long wavelengths", "birefringence": "on the structure from r²SCAN, of the electrons alone, at long wavelengths; in size"}, "values": {"electronic permittivity": 2.27, "refractive index": 1.51, "birefringence": 0.0}, "vCPU_hours": 0.0044, "longest_run": "Our DFT code, PBEsol DFPT permittivity and Born charges with their ground state (3 atoms, 6×6×6 k-mesh): 3 s on 4 vCPUs (Intel Xeon)"}, {"method": "revPBE", "program": "our DFT code", "structure_from": "revPBE", "calculation": "the dielectric response", "qualified_as": {"refractive index": "of the electrons alone, at long wavelengths", "birefringence": "of the electrons alone, at long wavelengths; in size"}, "values": {"static permittivity": 8.79, "electronic permittivity": 2.17, "refractive index": 1.47, "birefringence": 0.0}, "vCPU_hours": 0.0067, "longest_run": "Our DFT code, revPBE DFPT Γ-point phonons, permittivity and Born charges with their ground state (3 atoms, 6×6×6 k-mesh): 6 s on 4 vCPUs (Intel Xeon)"}, {"method": "RPBE", "program": "our DFT code", "structure_from": "RPBE", "calculation": "the dielectric response", "qualified_as": {"refractive index": "of the electrons alone, at long wavelengths", "birefringence": "of the electrons alone, at long wavelengths; in size"}, "values": {"static permittivity": 9.08, "electronic permittivity": 2.16, "refractive index": 1.47, "birefringence": 0.0}, "vCPU_hours": 0.0067, "longest_run": "Our DFT code, RPBE DFPT Γ-point phonons, permittivity and Born charges with their ground state (3 atoms, 6×6×6 k-mesh): 6 s on 4 vCPUs (Intel Xeon)"}], "GGAs with dispersion forces": [{"method": "PBE+D3", "program": "our DFT code", "structure_from": "PBE+D3", "calculation": "the dielectric response", "qualified_as": {"refractive index": "of the electrons alone, at long wavelengths", "birefringence": "of the electrons alone, at long wavelengths; in size"}, "values": {"static permittivity": 7.41, "electronic permittivity": 2.24, "refractive index": 1.5, "birefringence": 0.0}, "vCPU_hours": 0.012, "longest_run": "Our DFT code, PBE+D3 DFPT Γ-point phonons, permittivity and Born charges with their ground state (3 atoms, 6×6×6 k-mesh): 11 s on 4 vCPUs (Intel Xeon)"}, {"method": "revPBE+D3", "program": "our DFT code", "structure_from": "revPBE+D3", "calculation": "the dielectric response", "qualified_as": {"refractive index": "of the electrons alone, at long wavelengths", "birefringence": "of the electrons alone, at long wavelengths; in size"}, "values": {"static permittivity": 7.78, "electronic permittivity": 2.2, "refractive index": 1.48, "birefringence": 0.0}, "vCPU_hours": 0.0044, "longest_run": "Our DFT code, revPBE+D3 DFPT Γ-point phonons, permittivity and Born charges with their ground state (3 atoms, 6×6×6 k-mesh): 4 s on 4 vCPUs (Intel Xeon)"}], "meta-GGAs": [{"method": "r²SCAN", "program": "our DFT code", "structure_from": "r²SCAN", "calculation": "the dielectric response", "qualified_as": {"refractive index": "of the electrons alone, at long wavelengths", "birefringence": "of the electrons alone, at long wavelengths; in size"}, "values": {"static permittivity": 6.64, "electronic permittivity": 2.16, "refractive index": 1.47, "birefringence": 0.0}, "vCPU_hours": 0.011, "longest_run": "Our DFT code, r²SCAN DFPT Γ-point phonons, permittivity and Born charges with their ground state (3 atoms, 6×6×6 k-mesh): 10 s on 4 vCPUs (Intel Xeon)"}, {"method": "r²SCAN", "program": "VASP 6.6.1", "structure_from": "r²SCAN", "calculation": "the dielectric response", "qualified_as": {"refractive index": "of the electrons alone, at long wavelengths", "birefringence": "of the electrons alone, at long wavelengths; in size"}, "notes": ["VASP calculated the response to a field from finite fields, and the vibrations at Γ from displacements in r²SCAN, for the crystal as our DFT code relaxed it."], "values": {"static permittivity": 6.67, "electronic permittivity": 2.16, "refractive index": 1.47, "birefringence": 0.0}}, {"method": "r²SCAN", "program": "our DFT code", "structure_from": "r²SCAN+rVV10", "calculation": "the dielectric response", "qualified_as": {"refractive index": "of the electrons alone, at long wavelengths", "birefringence": "of the electrons alone, at long wavelengths; in size"}, "values": {"electronic permittivity": 2.17, "refractive index": 1.47, "birefringence": 0.0}, "vCPU_hours": 0.046, "longest_run": "Our DFT code, r²SCAN+rVV10 finite-difference Γ-point phonons with their ground state (3 atoms, 6×6×6 k-mesh): 36 s on 4 vCPUs (Intel Xeon)", "time_is_shared_with": ["r²SCAN+rVV10"]}, {"method": "r²SCAN", "program": "our DFT code", "structure_from": "r²SCAN+D4", "calculation": "the dielectric response", "qualified_as": {"refractive index": "of the electrons alone, at long wavelengths", "birefringence": "of the electrons alone, at long wavelengths; in size"}, "values": {"electronic permittivity": 2.16, "refractive index": 1.47, "birefringence": 0.0}, "vCPU_hours": 0.014, "longest_run": "Our DFT code, r²SCAN+D4 finite-difference Γ-point phonons with their ground state (3 atoms, 6×6×6 k-mesh): 8 s on 4 vCPUs (Intel Xeon)", "time_is_shared_with": ["r²SCAN+D4"]}, {"method": "r²SCAN with independent particles and r²SCAN's gap", "program": "our DFT code", "structure_from": "r²SCAN", "calculation": "an absorption spectrum", "values": {"electronic permittivity": 2.23}, "vCPU_hours": 0.0078, "longest_run": "Our DFT code, r²SCAN single point with independent-particle optics (3 atoms, 7×7×7 k-mesh, 18 empty bands): 5 s on 4 vCPUs (Intel Xeon)", "time_is_shared_with": ["r²SCAN with independent particles and r²SCAN's gap, at 589 nm", "r²SCAN with independent particles and r²SCAN's gap, at long wavelengths"]}, {"method": "r²SCAN with independent particles and r²SCAN's gap, at 589 nm", "program": "our DFT code", "structure_from": "r²SCAN", "calculation": "an absorption spectrum", "qualified_as": {"birefringence": "in size"}, "values": {"refractive index": 1.5, "birefringence": 0.0}, "vCPU_hours": 0.0078, "longest_run": "Our DFT code, r²SCAN single point with independent-particle optics (3 atoms, 7×7×7 k-mesh, 18 empty bands): 5 s on 4 vCPUs (Intel Xeon)", "time_is_shared_with": ["r²SCAN with independent particles and r²SCAN's gap", "r²SCAN with independent particles and r²SCAN's gap, at long wavelengths"]}, {"method": "r²SCAN with independent particles and r²SCAN's gap, at long wavelengths", "program": "our DFT code", "structure_from": "r²SCAN", "calculation": "an absorption spectrum", "qualified_as": {"birefringence": "in size"}, "values": {"refractive index": 1.49, "birefringence": 0.0}, "vCPU_hours": 0.0078, "longest_run": "Our DFT code, r²SCAN single point with independent-particle optics (3 atoms, 7×7×7 k-mesh, 18 empty bands): 5 s on 4 vCPUs (Intel Xeon)", "time_is_shared_with": ["r²SCAN with independent particles and r²SCAN's gap", "r²SCAN with independent particles and r²SCAN's gap, at 589 nm"]}, {"method": "r²SCAN+D3", "program": "our DFT code", "structure_from": "r²SCAN+D3", "calculation": "the dielectric response", "qualified_as": {"refractive index": "of the electrons alone, at long wavelengths", "birefringence": "of the electrons alone, at long wavelengths; in size"}, "values": {"static permittivity": 6.49, "electronic permittivity": 2.17, "refractive index": 1.47, "birefringence": 0.0}, "vCPU_hours": 0.017, "longest_run": "Our DFT code, r²SCAN+D3 DFPT Γ-point phonons, permittivity and Born charges with their ground state (3 atoms, 6×6×6 k-mesh): 15 s on 4 vCPUs (Intel Xeon)"}, {"method": "r²SCAN+D4", "program": "our DFT code", "structure_from": "r²SCAN+D4", "calculation": "the dielectric response", "values": {"static permittivity": 6.56}, "vCPU_hours": 0.014, "longest_run": "Our DFT code, r²SCAN+D4 finite-difference Γ-point phonons with their ground state (3 atoms, 6×6×6 k-mesh): 8 s on 4 vCPUs (Intel Xeon)", "time_is_shared_with": ["r²SCAN"]}, {"method": "r²SCAN+rVV10", "program": "our DFT code", "structure_from": "r²SCAN+rVV10", "calculation": "the dielectric response", "values": {"static permittivity": 6.4}, "vCPU_hours": 0.046, "longest_run": "Our DFT code, r²SCAN+rVV10 finite-difference Γ-point phonons with their ground state (3 atoms, 6×6×6 k-mesh): 36 s on 4 vCPUs (Intel Xeon)", "time_is_shared_with": ["r²SCAN"]}], "hybrid functionals": [{"method": "B3LYP", "program": "our DFT code", "structure_from": "B3LYP", "calculation": "the dielectric response", "qualified_as": {"refractive index": "of the electrons alone, at long wavelengths", "birefringence": "of the electrons alone, at long wavelengths; in size"}, "values": {"static permittivity": 7.12, "electronic permittivity": 2.08, "refractive index": 1.44, "birefringence": 0.0}, "vCPU_hours": 0.31, "longest_run": "Our DFT code, B3LYP DFPT Γ-point phonons with their ground state (3 atoms, 6×6×6 k-mesh): 54 s on 16 vCPUs (Intel Xeon)"}, {"method": "HSE06", "program": "our DFT code", "structure_from": "HSE06", "calculation": "the dielectric response", "qualified_as": {"refractive index": "of the electrons alone, at long wavelengths", "birefringence": "of the electrons alone, at long wavelengths; in size"}, "values": {"static permittivity": 7.17, "electronic permittivity": 2.09, "refractive index": 1.45, "birefringence": 0.0}, "vCPU_hours": 0.11, "longest_run": "Our DFT code, HSE06 DFPT Γ-point phonons with their ground state (3 atoms, 6×6×6 k-mesh): 19 s on 16 vCPUs (Intel Xeon)"}, {"method": "HSE06", "program": "our DFT code", "structure_from": "r²SCAN", "calculation": "the electrons' response", "qualified_as": {"electronic permittivity": "on the structure from r²SCAN", "refractive index": "on the structure from r²SCAN, of the electrons alone, at long wavelengths", "birefringence": "on the structure from r²SCAN, of the electrons alone, at long wavelengths; in size"}, "values": {"electronic permittivity": 2.1, "refractive index": 1.45, "birefringence": 0.0}, "vCPU_hours": 0.067, "longest_run": "Our DFT code, HSE06 DFPT permittivity and Born charges with their ground state (3 atoms, 4×4×4 k-mesh): 13 s on 16 vCPUs (Intel Xeon)"}, {"method": "HSE06+D3", "program": "our DFT code", "structure_from": "HSE06+D3", "calculation": "the dielectric response", "qualified_as": {"refractive index": "of the electrons alone, at long wavelengths", "birefringence": "of the electrons alone, at long wavelengths; in size"}, "values": {"static permittivity": 6.66, "electronic permittivity": 2.11, "refractive index": 1.45, "birefringence": 0.0}, "vCPU_hours": 0.14, "longest_run": "Our DFT code, HSE06+D3 DFPT Γ-point phonons with their ground state (3 atoms, 6×6×6 k-mesh): 16 s on 16 vCPUs (Intel Xeon)"}, {"method": "HSEsol", "program": "our DFT code", "structure_from": "HSEsol", "calculation": "the dielectric response", "qualified_as": {"refractive index": "of the electrons alone, at long wavelengths", "birefringence": "of the electrons alone, at long wavelengths; in size"}, "values": {"static permittivity": 6.76, "electronic permittivity": 2.14, "refractive index": 1.46, "birefringence": 0.0}, "vCPU_hours": 0.2, "longest_run": "Our DFT code, HSEsol DFPT Γ-point phonons with their ground state (3 atoms, 6×6×6 k-mesh): 24 s on 16 vCPUs (Intel Xeon)"}, {"method": "PBE0", "program": "our DFT code", "structure_from": "PBE0", "calculation": "the dielectric response", "qualified_as": {"refractive index": "of the electrons alone, at long wavelengths", "birefringence": "of the electrons alone, at long wavelengths; in size"}, "values": {"static permittivity": 7.09, "electronic permittivity": 2.09, "refractive index": 1.45, "birefringence": 0.0}, "vCPU_hours": 0.11, "longest_run": "Our DFT code, PBE0 DFPT Γ-point phonons with their ground state (3 atoms, 6×6×6 k-mesh): 18 s on 16 vCPUs (Intel Xeon)"}, {"method": "r²SCAN with independent particles and HSE06's gap", "program": "our DFT code", "structure_from": "r²SCAN", "calculation": "an absorption spectrum", "values": {"electronic permittivity": 2.13}, "vCPU_hours": 0.048, "longest_run": "Our DFT code, HSE06 single point with band energies (3 atoms, 5×5×5 k-mesh, bands at 4 k-points): 9 s on 16 vCPUs (AMD EPYC)", "time_is_shared_with": ["r²SCAN with independent particles and HSE06's gap, at 589 nm", "r²SCAN with independent particles and HSE06's gap, at long wavelengths"]}, {"method": "r²SCAN with independent particles and HSE06's gap, at 589 nm", "program": "our DFT code", "structure_from": "r²SCAN", "calculation": "an absorption spectrum", "qualified_as": {"birefringence": "in size"}, "values": {"refractive index": 1.46, "birefringence": 0.0}, "vCPU_hours": 0.048, "longest_run": "Our DFT code, HSE06 single point with band energies (3 atoms, 5×5×5 k-mesh, bands at 4 k-points): 9 s on 16 vCPUs (AMD EPYC)", "time_is_shared_with": ["r²SCAN with independent particles and HSE06's gap", "r²SCAN with independent particles and HSE06's gap, at long wavelengths"]}, {"method": "r²SCAN with independent particles and HSE06's gap, at long wavelengths", "program": "our DFT code", "structure_from": "r²SCAN", "calculation": "an absorption spectrum", "qualified_as": {"birefringence": "in size"}, "values": {"refractive index": 1.46, "birefringence": 0.0}, "vCPU_hours": 0.048, "longest_run": "Our DFT code, HSE06 single point with band energies (3 atoms, 5×5×5 k-mesh, bands at 4 k-points): 9 s on 16 vCPUs (AMD EPYC)", "time_is_shared_with": ["r²SCAN with independent particles and HSE06's gap", "r²SCAN with independent particles and HSE06's gap, at 589 nm"]}, {"method": "r²SCAN0", "program": "our DFT code", "structure_from": "r²SCAN0", "calculation": "the dielectric response", "qualified_as": {"refractive index": "of the electrons alone, at long wavelengths", "birefringence": "of the electrons alone, at long wavelengths; in size"}, "values": {"static permittivity": 6.34, "electronic permittivity": 2.06, "refractive index": 1.44, "birefringence": 0.0}, "vCPU_hours": 0.12, "longest_run": "Our DFT code, r²SCAN0 DFPT Γ-point phonons with their ground state (3 atoms, 6×6×6 k-mesh): 22 s on 16 vCPUs (Intel Xeon)"}, {"method": "r²SCANh", "program": "our DFT code", "structure_from": "r²SCANh", "calculation": "the dielectric response", "qualified_as": {"refractive index": "of the electrons alone, at long wavelengths", "birefringence": "of the electrons alone, at long wavelengths; in size"}, "values": {"static permittivity": 6.51, "electronic permittivity": 2.12, "refractive index": 1.45, "birefringence": 0.0}, "vCPU_hours": 0.15, "longest_run": "Our DFT code, r²SCANh DFPT Γ-point phonons with their ground state (3 atoms, 6×6×6 k-mesh): 25 s on 16 vCPUs (Intel Xeon)"}], "GW and the Bethe–Salpeter equation": [{"method": "r²SCAN with independent particles and G₀W₀'s gap", "program": "our DFT code", "structure_from": "r²SCAN", "calculation": "an absorption spectrum", "values": {"electronic permittivity": 2.01}, "vCPU_hours": 0.48, "longest_run": "Our DFT code, G₀W₀@r²SCAN quasiparticle energies with their ground state (3 atoms, 2×2×2 k-mesh, 1,632 bands, 600 eV screening cutoff): 5.2 min on 4 vCPUs (Intel Xeon)", "time_is_shared_with": ["r²SCAN with independent particles and G₀W₀'s gap, at 589 nm", "r²SCAN with independent particles and G₀W₀'s gap, at long wavelengths"]}, {"method": "r²SCAN with independent particles and G₀W₀'s gap, at 589 nm", "program": "our DFT code", "structure_from": "r²SCAN", "calculation": "an absorption spectrum", "qualified_as": {"birefringence": "in size"}, "notes": ["A shift to G₀W₀'s gap, with no excitons to draw the absorption back down, tends to make the index and its dispersion too low, most where the gap is wide."], "values": {"refractive index": 1.42, "birefringence": 0.0}, "vCPU_hours": 0.48, "longest_run": "Our DFT code, G₀W₀@r²SCAN quasiparticle energies with their ground state (3 atoms, 2×2×2 k-mesh, 1,632 bands, 600 eV screening cutoff): 5.2 min on 4 vCPUs (Intel Xeon)", "time_is_shared_with": ["r²SCAN with independent particles and G₀W₀'s gap", "r²SCAN with independent particles and G₀W₀'s gap, at long wavelengths"]}, {"method": "r²SCAN with independent particles and G₀W₀'s gap, at long wavelengths", "program": "our DFT code", "structure_from": "r²SCAN", "calculation": "an absorption spectrum", "qualified_as": {"birefringence": "in size"}, "notes": ["A shift to G₀W₀'s gap, with no excitons to draw the absorption back down, tends to make the index and its dispersion too low, most where the gap is wide."], "values": {"refractive index": 1.42, "birefringence": 0.0}, "vCPU_hours": 0.48, "longest_run": "Our DFT code, G₀W₀@r²SCAN quasiparticle energies with their ground state (3 atoms, 2×2×2 k-mesh, 1,632 bands, 600 eV screening cutoff): 5.2 min on 4 vCPUs (Intel Xeon)", "time_is_shared_with": ["r²SCAN with independent particles and G₀W₀'s gap", "r²SCAN with independent particles and G₀W₀'s gap, at 589 nm"]}]}}